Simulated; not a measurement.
{"material": "amorphous SiO₂/largely crystalline HfO₂ with an oxide layer of 75% Sm and 25% P", "family": "dipole layers between amorphous silica and largely crystalline hafnia", "design": {"dopant": "Sm", "codopant": "P", "share": 25}, "added_cations_1e14_per_cm2": {"P": 1.81, "Sm": 5.44}, "method": "Learned potentials made this structure. NEP89 quenched the two films, and PET-MAD relaxed them, and then, with every mass set to 25 u, melted the middle of the stack at 5000 K, held it at 3200 K for 4.5 ps, cooled it to 1400 K in 9 ps and then to 100 K, and relaxed it. r²SCAN in our DFT code at 500 eV (PAW, Γ point, dipole correction) then relaxed it for up to 12 steps, towards 0.12 eV/Å. Atoms tagged 0 stayed where the potentials put them, and those tagged 2 moved as one body. The undoped stacks' and crystalline oxides' values were calculated beforehand in our DFT code, with the same PAW files. A threshold shift is the vacuum step of a blank, which is the same stack with a layer of HfO₂, less this stack's. The learned potential is poor for open 4f shells, so it melted Y in place of Sm, and only the DFT relaxation tells the two apart. There Sm is trivalent, with its 4f electrons held in the core, so their levels are left out of the gap. In trials with P alone, no chain of bonds joined the silica to the hafnia in 3 of 16 cells. The shift of such a cell is that of two separate faces with the oxide between them, and not of a bonded gate stack.", "check_against_measurements": "This method missed its check: for six elements, differences between mean shifts were 0.32 V off, where 0.25 was allowed and predicting no change gives 0.44. That supports a large change's direction, and not its size. The other quantities are unchecked. No measured shift was compared for P. No measured shift was compared for Sm.", "limits": "There is no silicon channel, gate metal or fixed charge, and the layer was put at the interface by hand. The potentials have no explicit long-range electrostatics. PET-MAD's energies favour large dipoles more than r²SCAN's do, so it probably exaggerates differences between layers. The slab's free faces can set its gap. The melt's height is fixed by an assumed volume for each oxide, which the added thickness mostly repeats.", "note": "This is one small glass. Its step scatters from glass to glass by 0.6 to 1.2 V, depending on the layer, so only the mean of many is a prediction. A state's shares are as our DFT code divides it among the atoms, and another division would give other shares.", "caution": "Some of these results are doubtful; see the notes after them.", "zero_of_the_shifts": "The blank only adds HfO₂ to HfO₂, which should shift nothing, yet its vacuum step lies 0.26 ± 0.05 V from that of the stack with no layer, for an unknown cause. So the zero of these shifts is unsure by about that much, and those from the blank were mostly more negative than the measured ones.", "threshold_shift_of_all_cells_V": {"mean": -0.531, "standard_error": 0.08, "cells": 126, "mean_from_the_stack_with_no_layer": -0.278}, "r2SCAN": {"vacuum_step_hafnia_less_silica_eV": -1.758, "slab_gap_eV": 4.274, "highest_filled_state_shares": {"Si": 0.01, "O": 0.95, "Hf": 0.02, "Sm": 0.02, "P": 0.0}, "lowest_empty_state_shares": {"Si": 0.0, "O": 0.4, "Hf": 0.6, "Sm": 0.0, "P": 0.0}, "threshold_shift_V": -0.546, "largest_force_left_eV_per_angstrom": 0.099, "dopants": {"P": {"effective_coordination_number": 3.97, "oxygen_bond_angstrom": 1.532, "share_of_its_oxygens_on_Si": 0.38, "share_of_its_oxygens_on_Hf": 0.25}, "Sm": {"effective_coordination_number": 5.6, "oxygen_bond_angstrom": 2.331, "share_of_its_oxygens_on_Si": 0.38, "share_of_its_oxygens_on_Hf": 0.54}}, "Si_O_Si_bridges": 41, "oxygens_on_one_Si": 14, "O_O_bonds": 0}, "structure_from_the_learned_potentials": {"cell_angstrom": [10.5, 10.5, 30.0], "elements": "Si O Si Si Si O O Si O O Si O O O O O Si O Si O O O O Si O Si Si O O O O Si O O O Si Si Si O O O Si Si Si Si O Si O O O O O O Si O O Si O O O O O O O O O Si O O Si O O Hf Hf O O O O Hf O Hf O O O O O O O Hf O O O O Hf Hf O O O Hf Hf O O Hf Hf O O O Hf O O O O O O O Hf Hf O Hf O O O O O O O O Hf O Hf O Hf Hf O O Hf O Hf O Hf O Hf Hf O O O O Sm Sm O O O P O O Sm Sm O O Sm P Sm O O O O", "tags": "0001010000011000011101010110001101000011101101101010110000110100111010112122212111221112112122221221222122112211222122111122111212112112212211111111111111111111111111", "positions_angstrom": [[4.517, 4.554, 6.457], [3.075, 4.313, 7.15], [4.161, 9.939, 6.474], [0.343, 6.876, 11.348], [8.043, 7.101, 6.54], [5.232, 0.292, 12.891], [4.951, 3.144, 5.801], [3.866, 0.668, 8.955], [1.1, 3.578, 8.817], [8.564, 9.489, 8.906], [5.426, 1.963, 6.818], [10.383, 0.72, 13.536], [2.441, 4.678, 14.086], [9.339, 2.092, 8.545], [1.422, 2.11, 6.71], [8.844, 5.83, 5.943], [1.598, 0.598, 7.291], [7.729, 10.215, 13.136], [3.82, 0.435, 12.085], [10.411, 7.746, 10.039], [9.036, 8.365, 6.602], [5.037, 4.979, 13.7], [6.899, 2.22, 7.383], [0.103, 8.187, 15.317], [2.257, 0.732, 8.769], [6.55, 7.148, 11.192], [9.106, 8.732, 10.262], [7.51, 6.721, 8.038], [4.508, 1.939, 8.172], [8.569, 0.456, 6.649], [3.442, 7.148, 13.481], [2.347, 8.332, 13.297], [5.689, 4.797, 7.564], [3.847, 5.959, 15.833], [2.621, 10.382, 6.255], [6.006, 6.187, 8.336], [9.541, 4.578, 6.659], [8.461, 1.982, 7.164], [1.16, 7.8, 12.356], [5.81, 6.348, 9.961], [9.544, 9.66, 11.516], [9.264, 9.726, 7.438], [8.61, 1.604, 17.542], [3.643, 5.722, 14.233], [1.624, 3.633, 7.264], [2.99, 9.602, 12.573], [9.369, 10.043, 13.123], [5.227, 0.574, 6.003], [1.032, 5.389, 11.198], [0.638, 4.596, 6.4], [6.789, 6.019, 12.354], [5.017, 7.252, 7.616], [1.628, 8.712, 14.75], [6.26, 9.569, 13.055], [9.304, 4.631, 8.292], [4.519, 5.859, 5.466], [5.155, 7.275, 5.989], [0.322, 10.137, 7.483], [9.48, 6.189, 12.02], [7.9, 7.75, 10.626], [6.736, 7.377, 5.605], [10.385, 6.611, 15.458], [4.384, 8.617, 5.568], [4.37, 9.854, 8.114], [9.582, 8.823, 14.215], [9.701, 3.601, 10.759], [10.154, 4.693, 11.906], [8.979, 3.137, 6.142], [1.891, 2.585, 18.955], [10.008, 3.449, 9.178], [4.221, 0.448, 10.497], [5.88, 8.439, 11.923], [3.651, 2.842, 23.014], [2.029, 6.578, 20.318], [8.894, 1.431, 22.528], [3.653, 1.47, 24.488], [1.904, 3.96, 22.711], [3.639, 2.516, 20.882], [0.152, 2.845, 23.009], [7.16, 2.576, 20.819], [5.375, 1.16, 20.424], [3.651, 5.299, 20.681], [5.399, 1.431, 22.528], [3.649, 6.73, 24.459], [1.791, 2.368, 15.454], [10.434, 5.398, 20.184], [5.516, 10.484, 18.611], [1.906, 9.217, 22.7], [5.326, 6.536, 20.412], [7.553, 5.111, 17.343], [7.151, 4.29, 24.532], [2.048, 7.974, 18.798], [3.648, 4.288, 24.534], [0.154, 8.1, 22.98], [5.399, 5.438, 24.098], [8.9, 3.957, 22.717], [7.127, 10.496, 20.638], [3.657, 9.526, 24.518], [8.904, 0.175, 24.106], [0.254, 8.993, 18.917], [5.399, 3.958, 22.722], [0.153, 4.29, 24.526], [7.154, 8.097, 22.984], [3.633, 3.841, 19.216], [0.15, 6.73, 24.452], [5.397, 6.685, 22.506], [5.296, 5.169, 18.782], [8.885, 6.668, 20.442], [5.408, 9.214, 22.703], [1.904, 6.69, 22.502], [0.259, 7.842, 20.775], [3.805, 3.522, 17.195], [7.148, 1.472, 24.489], [0.156, 9.528, 24.518], [0.153, 1.471, 24.479], [8.822, 1.263, 20.469], [3.655, 8.097, 22.981], [7.148, 6.73, 24.46], [7.021, 3.914, 18.841], [3.678, 7.772, 20.878], [10.458, 4.262, 17.098], [8.977, 2.7, 18.859], [8.895, 6.686, 22.502], [7.158, 9.527, 24.523], [7.394, 5.34, 20.243], [1.591, 10.472, 18.544], [10.47, 0.001, 20.387], [1.903, 5.438, 24.09], [8.862, 8.045, 18.946], [7.149, 2.844, 23.015], [0.114, 2.552, 20.856], [7.07, 9.142, 19.061], [8.901, 5.438, 24.092], [0.11, 8.968, 16.78], [7.084, 7.852, 20.833], [5.406, 0.176, 24.107], [1.907, 1.434, 22.526], [0.31, 3.855, 18.996], [8.904, 9.215, 22.7], [1.907, 0.176, 24.104], [3.573, 0.052, 20.209], [1.793, 1.142, 20.356], [3.62, 9.504, 18.381], [5.404, 7.845, 18.85], [5.372, 2.598, 18.989], [7.449, 4.129, 13.905], [6.108, 0.222, 15.8], [1.256, 0.484, 16.254], [5.709, 6.468, 16.919], [7.023, 8.582, 16.828], [9.824, 1.444, 16.581], [6.012, 8.702, 14.452], [6.556, 5.323, 13.726], [3.405, 0.35, 16.962], [6.875, 6.239, 14.924], [2.078, 4.408, 16.261], [5.046, 1.765, 16.88], [10.223, 4.016, 13.343], [7.242, 2.371, 17.162], [1.301, 2.482, 13.422], [5.939, 9.236, 15.917], [8.958, 4.968, 15.532], [2.038, 5.13, 18.727], [8.453, 0.267, 18.505], [4.629, 8.646, 16.503], [2.999, 1.732, 12.431]]}, "structure_after_r2SCAN": {"cell_angstrom": [10.5, 10.5, 30.0], "elements": "Si O Si Si Si O O Si O O Si O O O O O Si O Si O O O O Si O Si Si O O O O Si O O O Si Si Si O O O Si Si Si Si O Si O O O O O O Si O O Si O O O O O O O O O Si O O Si O O Hf Hf O O O O Hf O Hf O O O O O O O Hf O O O O Hf Hf O O O Hf Hf O O Hf Hf O O O Hf O O O O O O O Hf Hf O Hf O O O O O O O O Hf O Hf O Hf Hf O O Hf O Hf O Hf O Hf Hf O O O O Sm Sm O O O P O O Sm Sm O O Sm P Sm O O O O", "tags": "0001010000011000011101010110001101000011101101101010110000110100111010112122212111221112112122221221222122112211222122111122111212112112212211111111111111111111111111", "positions_angstrom": [[4.517, 4.554, 6.457], [3.075, 4.313, 7.15], [4.161, 9.939, 6.474], [0.337, 6.828, 11.185], [8.043, 7.101, 6.54], [5.295, 0.222, 12.865], [4.951, 3.144, 5.801], [3.866, 0.668, 8.955], [1.1, 3.578, 8.817], [8.564, 9.489, 8.906], [5.426, 1.963, 6.818], [10.405, 0.39, 13.551], [2.267, 4.521, 13.636], [9.339, 2.092, 8.545], [1.422, 2.11, 6.71], [8.844, 5.83, 5.943], [1.598, 0.598, 7.291], [7.742, 10.017, 13.108], [3.886, 0.387, 12.073], [10.341, 7.625, 9.857], [9.036, 8.365, 6.602], [4.862, 4.805, 13.262], [6.899, 2.22, 7.383], [0.076, 7.838, 15.114], [2.257, 0.732, 8.769], [6.501, 7.111, 11.108], [9.078, 8.63, 10.177], [7.51, 6.721, 8.038], [4.508, 1.939, 8.172], [8.569, 0.456, 6.649], [3.381, 6.996, 13.068], [2.336, 8.23, 13.094], [5.689, 4.797, 7.564], [3.606, 5.819, 15.386], [2.621, 10.382, 6.255], [6.006, 6.187, 8.336], [9.541, 4.578, 6.659], [8.461, 1.982, 7.164], [1.187, 7.861, 12.038], [5.731, 6.302, 9.929], [9.548, 9.531, 11.432], [9.264, 9.726, 7.438], [8.243, 1.377, 17.271], [3.472, 5.546, 13.799], [1.624, 3.633, 7.264], [3.003, 9.596, 12.595], [9.358, 9.766, 13.048], [5.227, 0.574, 6.003], [0.994, 5.327, 11.133], [0.638, 4.596, 6.4], [6.772, 5.972, 12.234], [5.017, 7.252, 7.616], [1.579, 8.399, 14.561], [6.252, 9.441, 12.984], [9.304, 4.631, 8.292], [4.519, 5.859, 5.466], [5.155, 7.275, 5.989], [0.322, 10.137, 7.483], [9.485, 6.214, 11.96], [7.864, 7.675, 10.55], [6.736, 7.377, 5.605], [10.448, 6.252, 15.278], [4.384, 8.617, 5.568], [4.37, 9.854, 8.114], [9.548, 8.441, 13.999], [9.687, 3.561, 10.76], [10.103, 4.703, 11.881], [8.979, 3.137, 6.142], [1.596, 2.321, 18.656], [10.008, 3.449, 9.178], [4.235, 0.399, 10.482], [5.826, 8.415, 11.782], [3.32, 2.561, 22.743], [1.69, 6.313, 20.062], [8.563, 1.15, 22.258], [3.322, 1.189, 24.218], [1.573, 3.679, 22.441], [3.314, 2.252, 20.614], [-0.179, 2.564, 22.738], [6.808, 2.312, 20.52], [5.045, 0.9, 20.134], [3.305, 5.041, 20.44], [5.069, 1.15, 22.257], [3.318, 6.449, 24.188], [1.648, 2.252, 15.177], [10.129, 5.146, 19.944], [5.199, 10.196, 18.402], [1.575, 8.936, 22.429], [4.982, 6.297, 20.172], [7.274, 4.852, 17.174], [6.821, 4.01, 24.262], [1.767, 7.704, 18.538], [3.317, 4.007, 24.263], [-0.176, 7.819, 22.709], [5.069, 5.157, 23.827], [8.569, 3.676, 22.446], [6.82, 10.234, 20.404], [3.326, 9.245, 24.247], [8.573, -0.106, 23.835], [-0.027, 8.715, 18.656], [5.068, 3.677, 22.451], [-0.177, 4.009, 24.256], [6.823, 7.816, 22.714], [3.308, 3.613, 18.961], [-0.18, 6.449, 24.181], [5.066, 6.404, 22.235], [5.012, 4.898, 18.635], [8.57, 6.398, 20.175], [5.078, 8.934, 22.432], [1.573, 6.409, 22.231], [-0.044, 7.591, 20.512], [3.549, 3.558, 16.923], [6.818, 1.191, 24.219], [-0.175, 9.247, 24.247], [-0.178, 1.19, 24.208], [8.495, 0.977, 20.192], [3.325, 7.816, 22.711], [6.818, 6.449, 24.19], [6.689, 3.624, 18.634], [3.344, 7.514, 20.625], [10.144, 3.958, 16.889], [8.667, 2.421, 18.602], [8.565, 6.405, 22.232], [6.827, 9.246, 24.253], [7.137, 5.049, 20.01], [1.293, 10.21, 18.299], [10.133, -0.255, 20.103], [1.572, 5.157, 23.82], [8.57, 7.807, 18.705], [6.818, 2.563, 22.744], [-0.197, 2.29, 20.584], [6.753, 8.876, 18.828], [8.57, 5.157, 23.822], [-0.088, 8.638, 16.537], [6.758, 7.575, 20.569], [5.076, -0.105, 23.836], [1.576, 1.153, 22.256], [0.002, 3.583, 18.771], [8.573, 8.934, 22.43], [1.576, -0.105, 23.833], [3.243, -0.204, 19.951], [1.475, 0.885, 20.075], [3.324, 9.267, 18.126], [5.046, 7.602, 18.617], [4.99, 2.317, 18.669], [7.22, 3.874, 13.545], [5.959, -0.025, 15.668], [0.919, 0.305, 15.896], [5.381, 6.174, 16.7], [6.774, 8.299, 16.674], [9.426, 1.236, 16.264], [5.92, 8.479, 14.287], [6.373, 5.102, 13.448], [3.106, 0.122, 16.7], [6.627, 5.908, 14.73], [1.73, 4.415, 15.927], [4.642, 1.654, 16.414], [10.07, 3.986, 13.302], [6.901, 2.19, 16.901], [1.197, 2.342, 13.088], [5.742, 9.0, 15.751], [8.703, 4.683, 15.319], [1.692, 4.886, 18.492], [8.08, 0.036, 18.222], [4.386, 8.451, 16.238], [3.162, 1.729, 12.445]]}, "notes_on_the_results": {"known_limit": "Where our DFT code holds a lanthanide's 4f shell in the core, it uses pslibrary's PAW files with an added f projector. That projector was set by agreement with VASP, so a repeat in VASP isn't wholly independent. "}, "run_times": ["melt and quench of 2 cells with the learned potential PET-MAD, 64 runs (166 atoms): 2,978 to 6,451 s each on 4 vCPUs (AMD EPYC, Intel Xeon).", "r²SCAN relaxation in our DFT code, 128 runs (166 atoms): 169 to 1,270 s each on 16 vCPUs (AMD EPYC, Intel Xeon).", "HSE06 single point in our DFT code, 3 runs (166 atoms): 434 to 578 s each on 16 vCPUs (AMD EPYC)."]}